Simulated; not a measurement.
{"property": "binding energies and charge levels of a defect pair", "host": "β-Ga₂O₃", "formula": "Ga2O3", "space_group": "C2/m", "defect": "Ca on a site of Ga next to Zn on a site of Ga", "symbol": "Ca_Ga–Zn_Ga", "method": "The defects' values and the gaps are calculated by DFT, and not measured. The main ones are the hybrid HSE06's, with PBE0's and r²SCAN's beside them where those were obtained. The program is the DFT code (and for some runs version 0.2.0), a plane-wave PAW code, at 420 eV, with one mean-value k-point in each supercell. In every functional the cell is held at r²SCAN's lattice, and the host's sites and the distances between them are r²SCAN's. At each charge r²SCAN relaxed many starts in the small cell (sites, bonds made or broken, spins and random moves), and the best of those in the main cell. HSE06 then relaxed the best few at the charges that might be stable, with further starts where a carrier might settle on one atom. PBE0, whose gap is wider, relaxed HSE06's lowest states again. Charged cells have Kumagai and Oba's correction (Phys. Rev. B 89, 195205), by our own code, with the static permittivity. Band edges are the perfect crystal's in the same functional, a hybrid's from a coarse mesh plus r²SCAN's change to a fine one, and they aren't shifted to the measured gap. As a check of the size, r²SCAN's lowest structures were relaxed again in the large cell. There is no spin–orbit coupling, dispersion term or vibrational energy. Each run's spin is collinear and fixed. Open shells with no net spin were tried only on dangling bonds in a covalent crystal, or where some moments had turned over by themselves. Holes on separate anions were mostly tried only with parallel spins, so their net spin is undecided.", "known_error": "Against 60 measured levels of pairs, most of them in Si and none a deep one in an oxide, this method's HSE06 missed by 0.09 eV on average and by at most 0.42, so close levels or spins may be in the wrong order, and 14 of the 60 came out metastable or at or beyond a band's edge. Against 18 measured binding energies HSE06 missed by 0.21 eV on average and by at most 0.74, nearly always binding too strongly. Other functionals' values weren't checked against measurements. Levels in wide-gap oxides and nitrides are probably less sure, since they move with the share of exact exchange. The large cell moved about 95% of r²SCAN's levels and bindings by 0.09 eV or less, though it tends to move a layered host's further. Searching 61 defects again, with three times the random moves, found a lower state in HSE06 for 5 of them, by 0.2 to 0.5 eV, and at 7 of 183 stable charges.", "definitions": "The two parts are nearest neighbours of their kinds of site, and an interstitial lies beside its partner or on an atom beside it. A binding energy is the separate parts' energy less the pair's, so it's positive where they attract. At a fixed charge the parts share it in the cheapest way that their counted states allow, which may leave a hole (h⁺) or an electron (e⁻) to the crystal. At a given Fermi level each has its own stable charge, and electrons come and go at that level. A neutral defect is the lowest of its neutral state and its charged ones with their carriers given to the crystal, at the band's edge or self-trapped. Each charge has the lowest sites, shape and spin that were found for it, so a level may join states on unlike sites. Levels are thermodynamic. Stable charges, structures and unlabelled values are HSE06's. A level at or just beyond an edge is of a localised state, and may lie inside the real gap, above all where HSE06's is too narrow. Another functional's values are for the same charges, from its own valence band, and may lie outside its own gap. They're left out where no such state was obtained in it, or its lowest isn't counted. A state isn't counted if a carrier has over 30% of its weight spread on the far half of the atoms, so shallow, hydrogen-like levels are missing, and such a donor or acceptor shows as charged across the gap. Nor is one in which the host breaks down at an extreme charge, by joining its anions with more holes than the parts bring or by further atoms leaving their sites, though most that have a milder charge's shape do count, as do most pairs with v_O at +2. Such states weren't searched in full. A state's energy is its cell's less the perfect cell's, with its electrons exchanged at the valence band's top and no reservoir for its atoms. Its nearest atoms are in Å from its middle. An atom's moment is the spin in its share of the cell, which can be a neighbour's dangling bond's. A small v is a vacancy.", "notes_with_values_in_HSE06_unless_they_name_another_method": ["Some of these results are doubtful; see the notes after them."], "band_gap_eV": {"HSE06": 4.18, "PBE0": 4.9, "r2SCAN": 3.03}, "binding_energies": {"at_fixed_charge": [{"reaction": "Ca_Ga(0) + Zn_Ga(+1) → Ca_Ga–Zn_Ga(+1)", "doubt": "Undecided, since in HSE06 it would move by +0.8 eV with the rearranged states that aren't counted.", "binding_eV": {"HSE06": 0.24, "PBE0": 0.23, "r2SCAN": 0.17, "r2SCAN_in_the_large_cell": 0.18}}, {"reaction": "Ca_Ga(0) + Zn_Ga(0) → Ca_Ga–Zn_Ga(0)", "binding_eV": {"HSE06": 0.39, "PBE0": 0.38, "r2SCAN": 0.21, "r2SCAN_in_the_large_cell": 0.22}}, {"reaction": "Ca_Ga(-1) + Zn_Ga(0) → Ca_Ga–Zn_Ga(-1)", "binding_eV": {"HSE06": 0.17, "PBE0": 0.17, "r2SCAN": 0.09, "r2SCAN_in_the_large_cell": 0.07}}, {"reaction": "Ca_Ga(-1) + Zn_Ga(-1) → Ca_Ga–Zn_Ga(-2)", "binding_eV": {"HSE06": -0.4, "PBE0": -0.4, "r2SCAN": -0.38, "r2SCAN_in_the_large_cell": -0.37}}], "by_fermi_level_in_HSE06": [{"fermi_level": "the host's own trapped hole's", "reaction": "Ca_Ga(+1) + Zn_Ga(+1) + e⁻ → Ca_Ga–Zn_Ga(+1)", "doubt": "Undecided, since in HSE06 it would move by +1.2 eV with the rearranged states that aren't counted.", "binding_eV": {"HSE06": 0.03}}, {"fermi_level": "mid-gap", "reaction": "Ca_Ga(-1) + Zn_Ga(-1) → Ca_Ga–Zn_Ga(-2)", "binding_eV": {"HSE06": -0.4}}, {"fermi_level": "the conduction band's bottom", "reaction": "Ca_Ga(-1) + Zn_Ga(-1) → Ca_Ga–Zn_Ga(-2)", "binding_eV": {"HSE06": -0.4}}], "between_neutral_defects_in_HSE06": {"binding_eV": {"HSE06": 0.39}, "with_their_carriers_in_the_crystal": []}, "further_apart_in_r2SCAN": {"charge": -2, "about": "Some pairings beyond nearest neighbours, on the nearest pair's kinds of site, each relaxed once at its spin, with no search. A negative energy means that it's bound more strongly.", "pairings": [{"sites_apart_Å": 4.47, "energy_above_the_nearest_pair_eV": {"r2SCAN": -0.05}}]}}, "stable_charges_in_HSE06": [1, 0, -1, -2], "charge_transition_levels": [{"transition": "(+1/0)", "above_valence_band_eV": {"HSE06": 0.52, "PBE0": 0.9, "r2SCAN": -0.06, "r2SCAN_in_the_large_cell": -0.05}, "below_conduction_band_in_HSE06_eV": 3.66}, {"transition": "(0/-1)", "above_valence_band_eV": {"HSE06": 0.98, "PBE0": 1.36, "r2SCAN": 0.32, "r2SCAN_in_the_large_cell": 0.36}, "below_conduction_band_in_HSE06_eV": 3.2}, {"transition": "(-1/-2)", "above_valence_band_eV": {"HSE06": 1.55, "PBE0": 1.93, "r2SCAN": 0.86, "r2SCAN_in_the_large_cell": 0.85}, "below_conduction_band_in_HSE06_eV": 2.64}], "parts_alone": {"Ca_Ga": {"stable_charges_in_HSE06": [1, 0, -1], "charge_transition_levels": [{"transition": "(+1/0)", "above_valence_band_eV": {"HSE06": 0.45, "PBE0": 0.83, "r2SCAN": -0.67, "r2SCAN_in_the_large_cell": -0.66}, "below_conduction_band_in_HSE06_eV": 3.74}, {"transition": "(0/-1)", "above_valence_band_eV": {"HSE06": 0.77, "PBE0": 1.15, "r2SCAN": 0.2, "r2SCAN_in_the_large_cell": 0.21}, "below_conduction_band_in_HSE06_eV": 3.42}]}, "Zn_Ga": {"stable_charges_in_HSE06": [1, 0, -1], "charge_transition_levels": [{"transition": "(+1/0)", "above_valence_band_eV": {"HSE06": 0.67, "PBE0": 1.05, "r2SCAN": -0.02, "r2SCAN_in_the_large_cell": -0.01}, "below_conduction_band_in_HSE06_eV": 3.51}, {"transition": "(0/-1)", "above_valence_band_eV": {"HSE06": 0.98, "PBE0": 1.36, "r2SCAN": 0.4, "r2SCAN_in_the_large_cell": 0.41}, "below_conduction_band_in_HSE06_eV": 3.21}]}}, "states": [{"method": "HSE06", "charge": 1, "stable_for_fermi_levels_eV": [0.0, 0.52], "net_spin_μB": 3, "structure": "One Ca lies on a 6-fold site of Ga, with 6 O at 2.19 to 2.31 Å. One Zn lies on a 4-fold site of Ga, with 4 O at 1.86 to 1.96 Å. Those two atoms are 3.46 Å apart. Its largest moments, in μB, are 0.88 on O, 0.67 on O, 0.52 on O, 0.44 on O and 0.29 on O.", "energy_eV": {"HSE06": 2434.156}, "of_which_Kumagai_Oba_correction_eV": 0.159, "nearest_atoms": ["Ca 0.05 -0.75 1.56", "Zn -0.05 0.75 -1.56", "O 1.37 0.78 -2.75", "O 0.40 1.14 0.28", "O -1.16 -0.82 -1.38", "O -1.08 2.39 -1.88", "O 0.54 -2.50 0.34", "O -2.04 -0.73 0.86", "O 2.11 -0.69 2.37", "O -0.08 -2.43 3.06", "O -0.08 1.00 3.04", "O -0.53 2.31 -4.16"], "next_state_found": {"method": "HSE06", "higher_by_eV": {"HSE06": 0.06}, "net_spin_μB": 3, "structure": "One Ca lies on a 6-fold site of Ga, with 6 O at 2.16 to 2.31 Å. One Zn lies 0.31 Å from a 4-fold site of Ga, with 4 O at 1.84 to 2.02 Å. Those two atoms are 3.62 Å apart. Its largest moments, in μB, are 0.85 on O, 0.80 on O and 0.76 on O."}}, {"method": "HSE06", "charge": 0, "stable_for_fermi_levels_eV": [0.52, 0.98], "net_spin_μB": 2, "structure": "One Ca lies on a 6-fold site of Ga, with 6 O at 2.18 to 2.31 Å. One Zn lies 0.31 Å from a 4-fold site of Ga, with 4 O at 1.84 to 2.03 Å. Those two atoms are 3.65 Å apart. Its largest moments, in μB, are 0.80 on O and 0.76 on O.", "energy_eV": {"HSE06": 2434.676}, "of_which_Kumagai_Oba_correction_eV": 0, "nearest_atoms": ["Ca 1.62 0.79 0.29", "Zn -1.62 -0.79 -0.29", "O -1.80 -0.74 -2.12", "O -2.78 -0.73 1.19", "O -0.61 0.84 0.11", "O -0.36 -2.30 0.21", "O 1.99 -1.02 -0.87", "O 2.05 2.58 -0.89", "O 3.66 0.78 1.20", "O 1.45 2.48 1.85", "O 1.49 -0.91 1.86"], "next_state_found": {"method": "HSE06", "higher_by_eV": {"HSE06": 0.03}, "net_spin_μB": 2, "structure": "One Ca lies on a 6-fold site of Ga, with 6 O at 2.18 to 2.29 Å. One Zn lies on a 4-fold site of Ga, with 4 O at 1.88 to 1.98 Å. Those two atoms are 3.53 Å apart. Its largest moments, in μB, are 0.87 on O, 0.65 on O and 0.30 on O."}}, {"method": "HSE06", "charge": -1, "stable_for_fermi_levels_eV": [0.98, 1.55], "net_spin_μB": 1, "structure": "One Ca lies on a 6-fold site of Ga, with 6 O at 2.18 to 2.32 Å. One Zn lies on a 4-fold site of Ga, with 4 O at 1.88 to 1.97 Å. Those two atoms are 3.56 Å apart. Its largest moments, in μB, are 0.80 on O.", "energy_eV": {"HSE06": 2435.656}, "of_which_Kumagai_Oba_correction_eV": 0.126, "nearest_atoms": ["Ca 1.56 0.82 0.27", "Zn -1.56 -0.82 -0.27", "O -1.89 -0.69 -2.12", "O -0.35 -2.28 0.07", "O -2.83 -0.69 1.17", "O -0.67 0.90 0.10", "O 2.02 -0.96 -0.90", "O 1.98 2.63 -0.90", "O 3.59 0.84 1.18", "O 1.40 -0.85 1.85", "O 1.39 2.53 1.84"], "next_state_found": {"method": "HSE06", "higher_by_eV": {"HSE06": 0.12}, "net_spin_μB": 1, "structure": "One Ca lies on a 6-fold site of Ga, with 6 O at 2.15 to 2.30 Å. One Zn lies on a 6-fold site of Ga, with 6 O at 2.01 to 2.15 Å. Those two atoms are 3.15 Å apart. Its largest moments, in μB, are 0.84 on O."}}, {"method": "HSE06", "charge": -2, "stable_for_fermi_levels_eV": [1.55, 4.18], "net_spin_μB": 0, "structure": "One Ca lies on a 6-fold site of Ga, with 6 O at 2.18 to 2.33 Å. One Zn lies on a 4-fold site of Ga, with 4 O at 1.92 to 1.93 Å. Those two atoms are 3.25 Å apart.", "energy_eV": {"HSE06": 2437.204}, "of_which_Kumagai_Oba_correction_eV": 0.577, "nearest_atoms": ["Ca -1.61 0.00 0.24", "Zn 1.61 0.00 -0.24", "O 2.64 -1.60 0.03", "O 2.64 1.60 0.03", "O 1.09 0.00 -2.11", "O 0.38 -0.01 1.25", "O -3.76 0.00 -0.04", "O -1.19 -1.80 -0.95", "O -1.19 1.79 -0.95", "O -1.79 1.71 1.81", "O -1.79 -1.71 1.82"], "next_state_found": {"method": "HSE06", "higher_by_eV": {"HSE06": 0.05}, "net_spin_μB": 0, "structure": "One Ca lies on a 6-fold site of Ga, with 6 O at 2.17 to 2.35 Å. One Zn lies on a 4-fold site of Ga, with 4 O at 1.89 to 1.96 Å. Those two atoms are 3.20 Å apart."}}], "search": {"charges_tried": [-4, -3, -2, -1, 0, 1, 2], "r2SCAN_relaxations_in_the_small_cell": 399, "r2SCAN_relaxations_in_the_main_cell": 42, "HSE06_relaxations": 37}, "host_crystal": {"lattice": "relaxed in r²SCAN", "primitive_cell_Å": ["0.0000 3.0389 0.0000", "-1.3883 0.0000 5.6397", "6.1273 -1.5195 0.0024"], "atoms_Å": ["Ga 0.7000 0.0000 1.6630", "Ga 4.0390 1.5195 3.9792", "Ga 3.9246 0.0000 1.0480", "Ga 0.8144 1.5195 4.5941", "O 1.1667 0.0000 3.4363", "O 3.5723 1.5195 2.2059", "O 2.0360 0.0000 0.3591", "O 2.7030 1.5195 5.2830", "O 5.0319 0.0000 4.2674", "O -0.2929 1.5195 1.3748"], "static_permittivity_in_r2SCAN_xx_yy_zz": [10.2, 10.4, 12.2], "supercells": {"small": {"atoms": 80, "nearest_image_Å": 9.5}, "main": {"atoms": 170, "nearest_image_Å": 12.6, "matrix": [[-2, -2, -1], [-4, 1, 0], [1, -1, -2]], "k_point": [0.23, -0.188, -0.083]}, "large": {"atoms": 340, "nearest_image_Å": 16.3}}}, "notes_on_the_results": {"notes_with_values_in_HSE06_unless_they_name_another_method": ["Ca_Ga–Zn_Ga(+1) has a state in which atoms of the host have joined or left their sites to take the further holes, which isn't counted. It would lie under the less positive charges for a Fermi level below 1.13 eV. The state that is given lies 0.76 eV above it.", "Ca_Ga–Zn_Ga(+2) has a state in which atoms of the host have joined or left their sites to take the further holes, which isn't counted. It would lie under the less positive charges for a Fermi level below 0.98 eV.", "In HSE06 the host traps a hole by itself, 0.24 eV from the band's edge, so a further one that a defect holds no more than 0.05 eV deeper isn't counted."]}, "run_times": ["search of many r²SCAN relaxations, four at a time, in the small cell, 9 runs (80 atoms): 452 to 1,465 s each on 16 vCPUs (AMD EPYC).", "r²SCAN relaxation, in the main cell, 44 runs: 52 to 2,841 s each on 8 vCPUs (AMD EPYC, Intel Xeon).", "HSE06 band edges, in the primitive cell (10 atoms): 16 s on 32 vCPUs (AMD EPYC).", "r²SCAN band edges, in the primitive cell, 2 runs (10 atoms): 4 to 44 s each on 32 vCPUs (AMD EPYC).", "HSE06 relaxation, in the main cell, 38 runs: 6 to 34 s each on one H100.", "r²SCAN relaxation, in the large cell: 58 s on 32 vCPUs (AMD EPYC).", "r²SCAN relaxation, in the large cell, 5 runs: 7 to 14 s each on one H100.", "PBE0 relaxation, in the main cell, 6 runs: 6 to 13 s each on one H100.", "PBE0 band edges, in the primitive cell (10 atoms): 13 s on 32 vCPUs (AMD EPYC)."]}